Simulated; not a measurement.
{"formula": "LiAl(PO4)(OH)", "space_group": "P-1", "property": "band gap", "method": {"name": "HSE06, without phonons or spin–orbit coupling, but for the values that name the coupling", "program": "dft"}, "notes": ["HSE06's band edges were sought on its k-mesh, at points where the ground state's bands lie at or near their edges, and where its own levels pointed to a narrower gap. So a place that symmetry doesn't fix is usually taken from those bands, and is only rough.", "Coordinates of k are in the reciprocal axes of the conventional cell."], "values": {"band_gap_eV": 7.94, "gap_type": "indirect, but nearly direct", "valence_top_at": "near k = (0.34, 0.08, −0.23)", "conduction_bottom_at": "Γ", "least_direct_gap_eV": 7.97, "least_direct_gap_at": "Γ", "band_gap_with_spin_orbit_eV": 7.94}, "structure": {"cell": {"a": 5.032, "b": 5.192, "c": 7.037, "alpha": 106.55, "beta": 109.33, "gamma": 97.93}, "sites": [["Li", "2i", 0.2508, 0.6088, 0.1837], ["Al", "1a", 0, 0, 0], ["Al", "1b", 0, 0, 0.5], ["H", "2i", 0.3407, 0.0703, 0.347], ["P", "2i", 0.3255, 0.6411, 0.7674], ["O", "2i", 0.1211, 0.673, 0.8905], ["O", "2i", 0.139, 0.9594, 0.2746], ["O", "2i", 0.2611, 0.7902, 0.6047], ["O", "2i", 0.3034, 0.3319, 0.6611], ["O", "2i", 0.3562, 0.2392, 0.0724]], "relaxed_in": "r²SCAN", "starting_structure": "a measured one from the Crystallography Open Database"}, "ground_state": {"method": "r²SCAN", "program": "dft", "energy_above_hull_meV_per_atom": 0, "band_gap_eV": 6.75, "magnetic_order": "none"}, "notes_on_the_results": {"notes": ["Spin–orbit coupling doesn't change the gap in r²SCAN on this structure, and so is taken not to change HSE06's."], "on_the_method": {"known_error": "In our tests on 19 crystals other than halides to which it gave over 6 eV, HSE06 missed the measured gap, mostly an edge of absorption, by 0.65 eV on average, and was usually too narrow."}}, "run_times": {"this_property": ["HSE06 single point with band energies (18 atoms, 45 k-points, bands at 7 k-points): 36 s on 16 vCPUs (Intel Xeon).", "r²SCAN+SOC single point with band energies (18 atoms, 72 k-points, with a search for the band edges over many further k-points): 15 s on 16 vCPUs (AMD EPYC).", "Together these used 14 vCPU-minutes.", "Of these, the runs added for a study of the band edges with spin–orbit coupling (methods run: r²SCAN+SOC) used 4.0 vCPU-minutes.", "A calculation may also rest on runs that weren't added for it."]}}